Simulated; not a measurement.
{"formula": "Ba2SrIn2O6", "space_group": "I4/mmm", "property": "surface energy and band edges", "of": {"face": "(1 0 3)", "termination": "Ba, with O at 0.67 Å beneath it as cut"}, "method": {"name": "r²SCAN on a slab, with HSE06 for the band edges that are marked so", "program": "dft", "known_error": "In our tests on ten faces, ionisation energies were on average 0.4 eV off in HSE06 and 0.8 in r²SCAN, and up to 1.1 and 1.7 too low (MgO), and seven faces' affinities 0.3 and 0.4 eV off on average, and up to 0.9 and 1.2; the surface energy is untested."}, "notes": ["The band edges are the crystal's own, and leave out the face's states in the gap.", "The cut breaks 19.6 Ba–O (2.96 to 3.02 Å), 3.9 In–O (2.12 Å) and 3.9 Sr–O (2.64 Å) bonds per nm², for the two new faces together.", "The slab is bare and stoichiometric. A learned potential (PET-OMat) chose its cut and starting positions, from which r²SCAN relaxed it, with its middle held. A reconstruction may have been missed.", "The remaining notes are on the crystal's structure and ground state.", "The gap of an oxide of Zn, Cd, In or tetravalent Sn in r²SCAN is often half the real one."], "structure": {"cell": {"a": 4.164, "c": 21.046}, "sites": [["Ba", "4e", 0, 0, 0.1814], ["Sr", "2a", 0, 0, 0], ["In", "4e", 0, 0, 0.4033], ["O", "4e", 0, 0, 0.3038], ["O", "8g", 0, 0.5, 0.0775]], "relaxed_in": "r²SCAN", "starting_structure": "a calculated one, made by putting other elements into a structure from the Materials Project or the Crystallography Open Database and relaxing it with the learned potential PET-OMat", "slab": {"atoms": 55, "thickness_A": 17.9, "surface_cell": {"a": 4.16, "b": 12.41, "gamma": 99.7}}}, "values": {"surface_energy_J_per_m2": 1.06, "ionisation_energy_eV": 3.39, "electron_affinity_eV": 1.93, "ionisation_energy_hse06_eV": 3.83, "electron_affinity_hse06_eV": 1.62, "gap_at_face_eV": 0.66, "filled_surface_states_above_valence_top_eV": 0.21, "empty_surface_states_below_conduction_bottom_eV": 0.59, "tensile_surface_stress_averaged_over_directions_N_per_m": 0.7, "outer_atoms_move_out_from_slab_middle_A": {"Ba": -0.12}}, "ground_state": {"method": "r²SCAN", "program": "dft", "energy_above_hull_meV_per_atom": 0, "magnetic_order": "none"}, "run_times": {"this_property": ["The learned potential PET-OMat, first guess at the structure, which DFT may not use (11 atoms): 8 s on 4 vCPUs (Intel Xeon).", "The learned potential PET-OMat, screening and relaxations of candidate slabs, 3 runs (at most 128 atoms): from 34 s (1 face) to 4.8 min (13 faces) on 16 vCPUs (AMD EPYC), summing to 7.0 min.", "r²SCAN relaxation in a fixed cell, 3 runs (cell with vacuum): from 9 s (11 atoms, 16 k-points, 2 steps) to 63 s (33 atoms, 8 k-points, 6 steps) on 4 vCPUs (Intel Xeon), summing to 91 s.", "r²SCAN relaxation in a fixed cell, 3 runs (cell with vacuum): from 29 s (55 atoms, 12 k-points, 7 steps) to 46 s (55 atoms, 8 k-points, 6 steps) on 16 vCPUs (AMD EPYC), summing to 1.9 min.", "r²SCAN single point, 9 runs: from 8 s (11 atoms, 75 k-points) to 49 s (33 atoms, 8 k-points, cell with vacuum) on 4 vCPUs, summing to 3.8 min.", "r²SCAN single point, 3 runs (cell with vacuum): from 13 s (33 atoms, 21 k-points) to 48 s (55 atoms, 10 k-points) on 16 vCPUs (AMD EPYC), summing to 83 s.", "r²SCAN single point with band energies, 3 runs (cell with vacuum): from 16 s (22 atoms, 25 k-points, bands at 23 k-points) to 50 s (55 atoms, 10 k-points, bands at 24 k-points) on 16 vCPUs, summing to 1.8 min.", "r²SCAN single point with band energies, 2 runs (11 atoms, bands at 1 k-point): 8 s (49 k-points) and 11 s (147 k-points) on 4 vCPUs (Intel Xeon).", "HSE06 single point with band energies (11 atoms, 147 k-points, bands at 2 k-points): 11 s on 16 vCPUs (AMD EPYC).", "HSE06 single point, 3 runs (cell with vacuum): from 16 s (11 atoms, 9 k-points) to 89 s (33 atoms, 9 k-points) on 16 vCPUs (AMD EPYC), summing to 2.8 min.", "Together these used 4.4 vCPU-hours.", "These runs were for 3 cuts of its faces together."]}}